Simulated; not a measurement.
{"formula": "Y3PtZn3Si2", "space_group": "P-62m", "property": "optical response and colour of a metal", "method": {"name": "r²SCAN", "program": "dft", "known_error": "In our tests on 21 metals, its reflectance near 633 nm missed the measured one by 4 percentage points in the median, but by 19 to 28 in copper, TiN and AuAl₂, and in an earlier test by 38 in VN."}, "notes": ["The spectrum is that of independent particles, without local fields or spin–orbit coupling. The free electrons' damping isn't calculated, but taken as 0.1 eV. The transitions between bands are smeared by 0.1 eV, and their lifetimes, which would smooth peaks and dips, are left out.", "A reflectance is a flat surface's at normal incidence, and the colour is that of its mirror reflection in daylight. They and ε are means over polarisations. The film is free-standing and has that mean ε, and the sunlight is AM1.5G. The sphere is far smaller than the wavelength, and a value for a range is a mean over photon energy. The dip is the lowest clear local minimum from 390 to 750 nm, and its place is only rough.", "The lowest plasmon is taken as the first energy at which ε₁ rises through zero with an ε₂ under 2, or under 5 if that zero is sharp. The strongest peak of energy loss can lie far higher. Over 8 eV ε₁ often grazes zero, so the plasmon can be many eV wide, and another zero could have counted. Its energy hasn't been tested against measurement."], "values": {"unscreened_plasma_energy_of_free_electrons_eV": 2.82, "least_unscreened_plasma_energy_over_polarisations_eV": 2.73, "polarisation_of_plasmon_and_onset": "none, as they are those of the mean ε", "lowest_plasmon_eV": 14.52, "interband_onset_eV": null, "reflectance_percent": {"450 nm": 47, "550 nm": 47, "633 nm": 49, "650 nm": 48}, "permittivity_at_633_nm": {"ε1": 8.0, "ε2": 20}, "dip_in_reflectance": {"wavelength_nm": 480, "reflectance_percent": 44}, "interband_ε2": {"0.5 eV": 23, "0.75 eV": 29, "1 eV": 28, "1.25 eV": 22, "1.5 eV": 16, "2 eV": 20, "3 eV": 16, "5 eV": 9.2}, "colour_CIELAB": {"L*": 74, "a*": 3, "b*": 1, "C*": 3}, "sunlight_absorbed_by_an_opaque_piece_percent": 50, "daylight_through_a_10_nm_film_percent": 26, "width_of_hyperbolic_range_eV": 0.0, "absorption_of_a_small_sphere_in_water_um2_per_um3": {"400 to 700 nm": 12, "700 to 1350 nm": 5.6}, "mean_interband_ε2_from_800_to_2500_nm": 25}, "structure": {"cell": {"a": 6.885, "c": 4.216}, "sites": [["Y", "3f", 0.4146, 0, 0], ["Pt", "1a", 0, 0, 0], ["Zn", "3g", 0.7601, 0, 0.5], ["Si", "2d", "1/3", "2/3", 0.5]], "relaxed_in": "r²SCAN", "starting_structure": "a guess, made by putting other elements into another crystal's structure, and relaxing or resizing it with learned potentials"}, "ground_state": {"method": "r²SCAN", "program": "dft", "energy_above_hull_meV_per_atom": 3, "magnetic_order": "none"}, "notes_on_the_results": {"notes": ["The free electrons' plasma energy is 2.82 eV (2.7 across c and 3.0 along c). The mean ε₁ first rises through zero at 0.46 eV, but with an ε₂ of 28 that is too damped to count as a plasmon. The lowest zero that is sharp, or has little loss, is the plasmon at 14.52 eV.", "Up to 8 eV, the mean ε₂ of the transitions between bands has local peaks of 29 at 0.8 eV and 20 at 2.0 eV. It is already over 1 at 0.3 eV, the lowest energy that is looked at, so no onset is given. A clear window, in which it stays under 1 just above the plasmon, is looked for only where the plasmon lies under 5 eV.", "The absorption of a small sphere of it in water has no strong, clear peak between 0.5 and 5 eV, but rises to 58 μm² per μm³ by 5 eV. The sphere's plasmon needs ε₁ near −3.5 and a small ε₂.", "From 2.88 eV to 3.31 eV, ε₁ is negative for one polarisation and positive for another, and that is the widest of several such stretches. But to count as hyperbolic it has to be larger in size than ε₂ in both, and no such range is 0.05 eV wide. Within that stretch it comes nearest at 3.16 eV, where ε is −3.1 + 15i across c and 13 + 21i along c."]}, "run_times": {"this_property": ["r²SCAN single point with independent-particle optics (9 atoms, 490 k-points, 119 bands, k·p interpolation between the k-points): 78 s on 4 vCPUs (AMD EPYC)."]}}